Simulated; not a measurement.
{"formula": "Ca3Ni2Al2", "space_group": "Pbcm", "property": "relaxed structure and formation energy", "method": {"name": "r²SCAN", "program": "dft", "known_error": "On alloys and other crystals with few anions or none in our tests, it missed measured formation enthalpies by 0.05 eV per atom and volumes by 1.5% on average. Its competing phases and elements may have used any of our builds. Put on one zero, their energies agreed within 0.13 meV per atom in nine of ten, but about one magnetic run in fifty ended in another state."}, "notes": ["The hull is built from a list of measured and predicted phases of these elements, in the same method. Most of those were relaxed by a learned potential and then loosely by DFT, which in a few left the potential's cell as it was.", "In our tests the cohesive energies of 22 transition metals missed by 0.4 eV per atom on average, and a compound carries its elements' errors in proportion.", "The states at the Fermi level are averaged over about 0.1 eV.", "A label such as Ca1 counts that element's sites, in the structure's order.", "The formation energy is relative to fcc Ca, ferromagnetic fcc Ni and fcc Al.", "Our list of phases has no other structure of this formula, so none was compared."], "structure": {"cell": {"a": 5.839, "b": 7.965, "c": 13.136}, "sites": [["Ca", "4d", 0.1451, 0.2327, 0.25], ["Ca", "8e", 0.3552, 0.6066, 0.5971], ["Ni", "8e", 0.1221, 0.526, 0.087], ["Al", "4c", 0.1065, 0.25, 0], ["Al", "4d", 0.3192, 0.5811, 0.25]], "relaxed_in": "r²SCAN", "before_relaxation": {"source": "a guess, made by putting other elements into a known structure and scaling its cell", "space_group": "Pbcm", "cell": {"a": 5.75, "b": 7.806, "c": 13.729}, "sites": [["Ca", "4d", 0.1294, 0.2432, 0.25], ["Ca", "8e", 0.357, 0.6064, 0.5983], ["Ni", "8e", 0.1384, 0.531, 0.0936], ["Al", "4c", 0.1201, 0.25, 0], ["Al", "4d", 0.3563, 0.5908, 0.25]]}}, "values": {"formation_energy_eV_per_atom": -0.291, "energy_above_hull_meV_per_atom": 96, "cohesive_energy_eV_per_atom": 3.54, "band_gap_eV": 0.0, "states_at_fermi_level_per_eV_per_atom": 0.6, "unenhanced_sommerfeld_coefficient_mJ_per_K2_per_mol_of_atoms": 1.4, "density_g_per_cm3": 3.17, "volume_Å3_per_atom": 21.82, "magnetic_order": "none", "dimensions_of_bonding": 3, "is_polar": false, "nearest_neighbours_Å": {"Ni–Al": 2.47, "Ca–Ni": 2.85, "Ca–Al": 2.95}, "neighbours": {"Ca1": "5 Al at 2.95 to 3.35 Å, 4 Ni (2 at 3.12 and 2 at 3.17 Å) and 6 Ca (2 at 3.58 and 4 at 3.77 Å)", "Ca2": "4 Ni (1 at 2.85, 1 at 2.98 and 2 at 3.23 Å), 5 Al at 3.14 to 3.58 Å and 5 Ca at 3.42 to 3.77 Å", "Ni": "3 Al (1 at 2.47, 1 at 2.48 and 1 at 2.50 Å), 1 Ni at 2.72 Å and 6 Ca at 2.85 to 3.23 Å", "Al1": "4 Ni (2 at 2.48 and 2 at 2.50 Å) and 8 Ca at 3.19 to 3.58 Å [distorted icosahedron]", "Al2": "2 Ni at 2.47 Å (120° apart) and 7 Ca at 2.95 to 3.35 Å"}, "lowest_mixture_of_other_formulas": [{"formula": "NiAl", "space_group": "Pm-3m", "share_of_atoms": 0.571, "formation_energy_eV_per_atom": -0.676, "structure_is_from": "the Materials Project"}, {"formula": "Ca", "share_of_atoms": 0.429}], "energy_above_that_mixture_meV_per_atom": 96}, "notes_on_the_results": {"notes": ["DFT reaches this structure both by itself and after a learned potential has taken the relaxation's first steps. No distortion of lower symmetry was looked for, except any that an order of spins or orbitals brings, so the crystal may be unstable against one.", "No lower state came from starting with parallel or opposed spins."]}, "run_times": {"relaxation_and_ground_state": ["The learned potential PET-OMat, first guess at the structure, which DFT may not use (28 atoms): 9 s on 4 vCPUs (Intel Xeon).", "r²SCAN single point, 2 runs (28 atoms, spin-polarised): 59 s (18 k-points) and 82 s (16 k-points) on 4 vCPUs (Intel Xeon).", "r²SCAN single point, 12 runs: from 15 s (28 atoms, 64 k-points, light settings) to 93 s (28 atoms, 60 k-points, spin-polarised, light settings) on 16 vCPUs (Intel Xeon), summing to 8.9 min.", "r²SCAN relaxation, 2 runs (28 atoms): 21 s (24 k-points, 4 steps) and 57 s (105 k-points, 5 steps) on 16 vCPUs (Intel Xeon).", "r²SCAN single point with band energies (28 atoms, 105 k-points, bands at 102 k-points): 37 s on 16 vCPUs (Intel Xeon).", "Together these used 3.0 vCPU-hours."]}}